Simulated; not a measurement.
{"formula": "Cs2LiAl3F12", "space_group": "R-3m", "property": "Bader charges", "method": {"name": "r²SCAN, with Bader's analysis of the density", "program": "our DFT code", "known_error": "In our tests on over 100 crystals, our DFT code's and VASP's mean charges of an element differed by 0.01 e in the median, and by about 0.3 e at most, in perchlorates, where our DFT code's match a calculation with all the electrons."}, "notes": ["A Bader charge is not an oxidation state: in a salt it's usually smaller, and in an alloy it also counts how the atoms share the space.", "Our own script averages the atoms' charges, and gives any maximum of the density on a bond between two like atoms of a non-metal or metalloid to those atoms.", "The remaining notes are on the crystal's structure and ground state.", "The gap of a halide in r²SCAN is typically 25 to 35% too narrow, by our tests."], "values": {"mean_charges_e": {"Cs": 0.94, "Li": 0.93, "Al": 2.64, "F": -0.9}, "mean_basin_volumes_Å3": {"Cs": 34.4, "Li": 3.1, "Al": 3.0, "F": 13.7}}, "structure": {"cell": {"a": 6.974, "c": 17.488}, "sites": [["Cs", "6c", 0, 0, 0.373], ["Li", "3a", 0, 0, 0], ["Al", "9d", 0.5, 0, 0.5], ["F", "18h", 0.1255, 0.8745, 0.1821], ["F", "18h", 0.1385, 0.8615, 0.9317]], "relaxed_in": "r²SCAN", "starting_structure": "a measured one from the Crystallography Open Database"}, "ground_state": {"method": "r²SCAN", "program": "our DFT code", "energy_above_hull_meV_per_atom": 0, "magnetic_order": "none"}, "run_times": {"this_property": ["Our DFT code, r²SCAN single point with Bader charges (18 atoms, 196 k-points): 21 s on 4 vCPUs (AMD EPYC)."]}}